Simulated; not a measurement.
{"formula": "K2TlGaCl4", "space_group": "P2/m", "property": "spin–orbit splittings at the band edges", "method": {"name": "r²SCAN with spin–orbit coupling", "program": "dft", "known_error": "In our tests on 11 semiconductors with no atom heavier than tellurium, r²SCAN's split-off energies were typically 5% under the measured ones (in Carrier and Wei, arXiv:cond-mat/0403409), while its gaps are usually too narrow, and its spin splittings have had only one test against measurement (Sakano et al., arXiv:1205.3005)."}, "notes": ["The bands, and so the gap, were made self-consistent with spin–orbit coupling, with no atom moved.", "The crystal has an inversion, which with time reversal keeps every level twofold, so no band's spins are split.", "Coordinates of k are in the reciprocal axes of the conventional cell.", "The remaining notes are on the crystal's structure and ground state.", "Without spin–orbit coupling, the gap in r²SCAN+rVV10 of a halide of Tl or Pb is typically about 10% too narrow."], "values": {"r²SCAN_gap_without_the_coupling_eV": 3.8, "r²SCAN_gap_with_the_coupling_eV": 3.71, "valence_top_at": "zone-boundary point k = (0, 0.5, 0.5)", "conduction_bottom_at": "zone-boundary point k = (0.5, 0, 0)", "valence_spin_splitting_meV": 0, "valence_spin_splitting_coefficient_α_eV_Å": 0, "conduction_spin_splitting_meV": 0, "conduction_spin_splitting_coefficient_α_eV_Å": 0}, "structure": {"cell": {"a": 7.636, "b": 4.39, "c": 7.61, "beta": 109.36}, "sites": [["K", "1a", 0, 0, 0], ["K", "1f", 0, 0.5, 0.5], ["Tl", "1e", 0.5, 0.5, 0], ["Ga", "1g", 0.5, 0, 0.5], ["Cl", "2m", 0.2447, 0, 0.7397], ["Cl", "2n", 0.2508, 0.5, 0.2585]], "relaxed_in": "r²SCAN+rVV10", "starting_structure": "a calculated one from the Alexandria database"}, "ground_state": {"method": "r²SCAN+rVV10", "program": "dft", "energy_above_hull_meV_per_atom": 106, "magnetic_order": "none"}, "notes_on_the_results": {"notes": ["Without the coupling, neither edge is a threefold level that lies clear of the other bands, so no split-off energy is given."]}, "run_times": {"this_property": ["r²SCAN single point, 2 runs (8 atoms): 3 s (36 k-points) and 6 s (144 k-points) on 4 vCPUs (AMD EPYC).", "r²SCAN single point with band energies, 2 runs (8 atoms, 36 k-points): 6 s (bands at 110 k-points) and 6 s (bands at 50 k-points) on 4 vCPUs (AMD EPYC).", "r²SCAN+SOC single point with band energies (8 atoms, 36 k-points, with a search for the band edges over many further k-points): 4 s on 16 vCPUs (AMD EPYC).", "Together these used 2.5 vCPU-minutes."]}}